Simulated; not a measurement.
{"property": "migration barrier of a dopant or an impurity", "host": "MgO", "host_structure": "rock-salt", "guest": "Be", "defect": "interstitial Be", "charge": 2, "unpaired_electrons": 0, "choice_of_charge": "Only this charge was tried. It needn't be the stable one at a given Fermi level.", "definition": "The highest point of the lowest path that was found on which the guest can travel without end in at least one direction, counted from the defect's lowest form (a form is a relaxed local minimum), at a fixed charge and spin. As for diffusion in equilibrium, the path needn't pass through that form, though a guest that starts there has to get out of it first. The guest may take a host atom's site while that atom stays beside it (within 3.3 Å for the lowest form, unless the path has a lower one, and about 4.7 Å on the way, or 0.3 Å more in the larger cell). It leaves out the energy to form the defect, and any trapping at others.", "method": "Plane-wave PAW DFT in our DFT code, on the host's r²SCAN lattice, with the supercell fixed and all atoms free. Forms were relaxed from many starts and joined by climbing-image elastic bands, in r²SCAN at 420 eV, in 128 sites with one mean-value k-point. The search then went on from its low forms and hops in 250 sites with the Γ point. In all it took 52 relaxations and 22 bands in r²SCAN. r²SCAN's barrier is from single points on the deciding structures, at 520 eV with one mean-value k-point. HSE06's adds to each of those the change from r²SCAN to HSE06 in the 128-site cell, where both relaxed the forms and the bands. HSE06 had no search of its own. The barrier has no spin polarisation. Single points at 420 eV, with the searches' k-points, then tested the lowest form and the highest saddle against r²SCAN's triplet and, if that lay under 2.5 eV above, against a start with opposite spins. Warnings about magnetism can come from those. A charged cell has a uniform background, and no correction, which would nearly cancel in a barrier. There is no zero-point, thermal, spin–orbit or added dispersion term.", "known_errors": "Against measured barriers of interstitials, r²SCAN missed 13 in covalent semiconductors, mostly silicon, by 0.11 eV on average (at worst 0.75 too low); 5 of H, Li and He in TiO₂, SnO₂ and In₂O₃ by 0.42 eV on average (at worst 1.15 too low); and 10 loosely measured ones, most in nitrides, by 0.43 eV on average (at worst 1.15 too low). HSE06 did about as well. None was of a halogen or in HfO₂, ZrO₂ or Al₂O₃, and a measured barrier can include trapping or be along a harder direction. The search can miss a lower form or path. A second one, with other random starts and twice the effort, moved 3 of 97 barriers by over 0.1 eV. VASP, on the same structures, came within 0.02 eV of 18 r²SCAN barriers of closed-shell defects in hosts with a gap, on average, and 0.11 at worst.", "migration_barrier_eV": {"r2SCAN": 2.28, "HSE06": 2.27}, "r2SCAN_barrier_is_for_travel": "in all three dimensions", "directions": {"about": "These are r²SCAN's as relaxed, and those by extent count from form A. Directions and planes are in the conventional cell, and stand for their equivalents, which together may span more dimensions than one path does. All but the lowest had a lighter search, and so are upper bounds.", "r2SCAN_barriers_by_extent_of_travel_eV": {"in all three dimensions": 2.28}}, "path": {"about": "Structures and energies here are r²SCAN's as relaxed, before the final single points, and energies count from form A. A letter stands for all of a form's copies by symmetry, and a hop may be taken either way. Up to five of the lowest forms are listed, with those on the path. Other atoms than those named may lie well off their sites.", "forms": {"A": {"r2SCAN_energy_eV": 0.0, "is": "Be between the sites. Nearest to the guest are 4 O at 1.62 Å."}}, "hops": [{"hop": 1, "between": ["A", "A"], "largest_moves": "Be by 2.1 Å", "r2SCAN_energies_along_it_eV": [0.0, 0.44, 1.57, 2.28, 1.58, 0.45, 0.0], "is_the_highest": true}], "a_sequence_of_hops_that_repeats": [1], "at_the_highest_saddle": "Nearest to the guest are 2 O at 1.52 Å, 2 O at 1.95 Å and 1 Mg at 2.02 Å."}, "r2SCAN_as_relaxed_by_sites_in_the_supercell_eV": {"128": 2.32, "250": 2.28, "128, for the larger cell's form and saddle": 2.32}, "structures": {"about": "The cells are the host's r²SCAN ones. The atoms are those within 4.5 Å of the guest, in Å from it, as r²SCAN relaxed them. The saddle needn't lie beside the lowest form.", "space_group": "Fm-3m (225)", "conventional_cell_ang": [[4.204, 0.0, 0.0], [0.0, 4.204, 0.0], [0.0, 0.0, 4.204]], "supercell_ang": [[0.0, 10.511, 10.511], [10.511, 0.0, 10.511], [10.511, 10.511, 0.0]], "lowest_form": ["Be 0.00 0.00 0.00", "O -0.94 -0.94 -0.94", "O -0.94 0.94 0.94", "O 0.94 -0.94 0.94", "O 0.94 0.94 -0.94", "Mg -1.23 -1.23 1.23", "Mg 1.24 1.23 1.23", "Mg -1.23 1.23 -1.24", "Mg 1.23 -1.23 -1.24", "O -1.06 -1.06 3.18", "O -3.18 -1.06 1.06", "O -3.18 1.06 -1.06", "O 1.06 1.06 3.18", "O 1.06 3.18 1.06", "O 3.18 1.06 1.06", "O -1.06 3.18 -1.06", "O -1.06 -3.18 1.06", "O 3.18 -1.06 -1.06", "O 1.06 -3.18 -1.06", "O 1.06 -1.06 -3.18", "O -1.06 1.06 -3.18", "Mg 1.05 -1.05 3.19", "Mg -1.05 1.05 3.19", "Mg 1.05 3.19 -1.05", "Mg -1.05 3.19 1.05", "Mg -3.19 1.05 1.05", "Mg 1.05 -3.19 1.05", "Mg 3.19 1.05 -1.05", "Mg 3.19 -1.05 1.05", "Mg -3.19 -1.05 -1.05", "Mg -1.05 -3.19 -1.05", "Mg 1.05 1.05 -3.19", "Mg -1.05 -1.05 -3.19"], "highest_saddle": ["Be 0.00 0.00 0.00", "O 0.00 -1.39 -0.63", "O 0.00 0.63 1.39", "O 1.66 0.72 -0.72", "O -1.66 0.72 -0.72", "Mg 0.00 1.43 -1.43", "Mg 0.00 -1.55 1.55", "Mg 2.10 0.77 1.37", "Mg 2.10 -1.37 -0.77", "Mg -2.10 -1.37 -0.77", "Mg -2.10 0.77 1.37", "O 2.08 -1.35 1.35", "O -2.08 -1.35 1.35", "O 0.00 3.13 -0.78", "O 0.00 0.78 -3.13", "Mg 0.00 2.96 1.33", "Mg 0.00 -1.33 -2.96", "Mg 0.00 0.77 3.48", "Mg 0.00 -3.48 -0.77", "Mg 2.11 3.00 -0.76", "Mg -2.11 2.99 -0.76", "Mg -2.11 0.76 -2.99", "Mg 2.11 0.76 -3.00", "O 0.00 -1.35 3.49", "O 0.00 -3.49 1.35", "O 2.07 2.88 1.31", "O 2.07 -1.31 -2.88", "O -2.07 2.88 1.31", "O -2.07 -1.31 -2.88", "O 2.10 0.78 3.43", "O -2.10 0.78 3.43", "O 2.10 -3.43 -0.78", "O -2.10 -3.43 -0.78", "Mg 2.12 -1.33 3.46", "Mg 2.12 -3.46 1.33", "Mg -2.13 -1.33 3.46", "Mg -2.13 -3.46 1.33", "Mg 4.27 0.79 -0.79", "Mg -4.27 0.79 -0.79", "Mg 0.00 3.13 -3.13", "O 4.16 0.78 1.28", "O 4.16 -1.28 -0.78", "O -4.16 0.78 1.28", "O -4.16 -1.28 -0.78", "O 0.00 2.87 3.40", "O 0.00 -3.40 -2.87"]}, "warnings_in_any_run_including_those_set_aside": {"cutoff_below_recommended": "The cutoff of 420 eV is below the recommended 500 eV.", "lost_moment": "An atom or the cell lost its initial magnetic moment."}, "run_times": ["a first look at one charge, with several r²SCAN relaxations side by side, in our DFT code (129 atoms): 120 s on 16 vCPUs (AMD EPYC).", "a stretch of the search, which is many r²SCAN relaxations and elastic bands, in our DFT code, 2 runs (129 to 251 atoms): 391 to 2,941 s each on 16 vCPUs (AMD EPYC).", "r²SCAN single point, in our DFT code, 2 runs (129 atoms): 24 to 26 s each on 16 vCPUs (AMD EPYC).", "r²SCAN single point, at the higher cutoff and on the finer mesh, in our DFT code, 2 runs (251 atoms): 52 to 69 s each on 16 vCPUs (AMD EPYC).", "relaxations in r²SCAN and then in HSE06, in our DFT code (129 atoms): 63 s on 16 vCPUs (AMD EPYC).", "elastic bands in r²SCAN and then in HSE06, with their ends' relaxations, in our DFT code (129 atoms): 416 s on 16 vCPUs (AMD EPYC).", "HSE06 single point, in our DFT code (129 atoms): 104 s on 16 vCPUs (AMD EPYC).", "r²SCAN single points that test a closed shell against spin-polarised states, in our DFT code, 3 runs (129 to 251 atoms): 73 to 133 s each on 16 vCPUs (AMD EPYC)."]}